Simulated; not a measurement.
{"formula": "NiS", "space_group": "P6_3/mmc", "property": "relaxed structure and ground state", "method": {"name": "AM05", "program": "VASP 6.6.1", "in_general": "The crystal is relaxed with density functional theory in VASP, a plane-wave PAW code, using AM05, a GGA functional, with spin. DFT starts from a learned potential's guess (PET-MAD or PET-OMat) where that lies near the starting structure, and from the starting structure too where the guess goes far. A few collinear magnetic orders are tried wherever a moment survives, and the relaxation keeps the starting symmetry unless such an order lowers it. All this is at 0 K, for perfectly ordered crystals, without zero-point energy, spin–orbit coupling, a Hubbard U or long-range dispersion forces. VASP gives the energies, forces and stresses, and our own optimiser moves the atoms and the cell, with the stress corrected for the finite cutoff."}, "values": {"volume_Å3_per_atom": 12.7, "density_g_per_cm3": 5.93, "band_gap_eV": 0.0, "magnetic_order": "none"}, "structure": {"cell": {"a": 3.403, "c": 5.064}, "sites": [["Ni", "2a", 0, 0, 0], ["S", "2c", "1/3", "2/3", 0.25]], "relaxed_in": "AM05", "starting_structure": "a measured one from the Crystallography Open Database", "before_relaxation": {"space_group": "P6_3/mmc", "cell": {"a": 3.439, "c": 5.351}, "sites": [["Ni", "2a", 0, 0, 0], ["S", "2c", "1/3", "2/3", 0.25]]}}, "measured": ["Measured at 300 K: a = 3.439 Å and c = 5.351 Å (Trahan et al., Physical Review B, 1970; COD 9009240). The relaxed volume is 7.3% smaller."], "notes_on_the_results": {"notes": ["Relaxed NiS: space group P6_3/mmc, 4 atoms in the primitive cell, 12.70 Å³ per atom, 5.93 g/cm³", "Neighbours: Ni has 6 S at 2.34 Å and 2 Ni at 2.53 Å [NiS₆ octahedron, angles 87 to 93°]. S has 6 Ni at 2.34 Å.", "Elemental S couldn't be calculated in AM05, so there is no formation energy.", "Magnetism: no moments. No lower state came from starting with parallel or opposed spins.", "Band gap (AM05): none, so it is a metal. The density of states at the Fermi level, averaged over about 0.1 eV, is 0.60 per eV per atom."]}, "run_times": {"this_calculation": ["VASP, AM05 single point, 11 runs (light settings): from 9 s (4 atoms, 700 k-points) to 61 s (8 atoms, 400 k-points, spin-polarised) on 16 vCPUs, summing to 5.3 min.", "The learned potential PET-OMat, finite-difference Hessian to precondition DFT's relaxation, 2 runs (4 atoms): 10 s each on 4 vCPUs (AMD EPYC).", "VASP, AM05 relaxation, 2 runs (4 atoms): 39 s (486 k-points, 4 steps) and 90 s (2,816 k-points, 3 steps) on 16 vCPUs.", "VASP, AM05 single point with band energies (4 atoms, 1,152 k-points, bands at 198 k-points): 36 s on 16 vCPUs (AMD EPYC).", "Together these used 2.2 vCPU-hours."]}}